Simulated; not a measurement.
{"formula": "C11H17ClO2", "space_group": "P-1", "property": "relaxed structure and formation energy", "method": {"name": "r²SCAN+rVV10", "program": "dft", "known_error": "On molecular and organic crystals with hydrogen in our tests, none with a Hubbard U, it put 14 formation energies 0.1 eV per atom below their measured enthalpies, and made volumes 5% too small, on average. Its competing phases and elements may have used any of our builds. Put on one zero, their energies agreed within 0.13 meV per atom in nine of ten, but about one magnetic run in fifty ended in another state."}, "notes": ["DFT took every step of the relaxation. No distortion of lower symmetry was looked for, except any that an order of spins or orbitals brings, so the crystal may be unstable against one.", "The hull is built from a list of measured and predicted phases of these elements, in the same method. Most of those were relaxed by a learned potential and then loosely by DFT, which in a few left the potential's cell as it was.", "The formation energy leaves out zero-point energy, which matters with so much hydrogen.", "The cohesive energy is relative to free atoms, and not to free molecules.", "An organic compound can lie far above the hull and still keep, since its bonds change only over high barriers.", "The groups are judged by their atoms' distances, and leave out bonds to metals.", "A label such as C1 counts that element's sites, in the structure's order.", "The formation energy is relative to graphite, H₂ molecules, O₂ molecules and Cl₂ molecules.", "Our list of phases has no other structure of this formula, so none was compared.", "In a crystal of molecules, the gap in r²SCAN+rVV10 was typically 35 to 45% narrower than by G₀W₀ in our tests."], "caution": "Some of these results are doubtful; see the notes after them.", "values": {"formation_energy_eV_per_atom": -0.244, "energy_above_hull_meV_per_atom": 142, "cohesive_energy_eV_per_atom": 4.49, "band_gap_eV": 4.57, "gap_is_direct": false, "least_direct_gap_eV": 4.61, "density_g_per_cm3": 1.39, "volume_Å3_per_atom": 8.35, "magnetic_order": "none", "covalent_groups_of_non_metals_per_formula_unit": {"C11H17ClO2": 1}, "dimensions_of_bonding": 0, "is_polar": false, "nearest_neighbours_Å": {"H–O": 0.97, "C–H": 1.08, "C–C": 1.33, "C–Cl": 1.76}, "neighbours": {"C1, C6, C8, C9, C10 and C11": "2 H at 1.09 to 1.10 Å (105 to 108° apart) and 2 C at 1.49 to 1.54 Å (C–C–C 109 to 114°)", "C2": "1 H at 1.08 Å and 2 C at 1.33 and 1.51 Å (C–C–C 123°)", "C3 and C4": "1 H at 1.09 to 1.10 Å, 1 O at 1.41 to 1.45 Å and 2 C at 1.52 to 1.56 Å", "C5": "2 C at 1.33 and 1.49 Å (126° apart) and 1 Cl at 1.76 Å", "C7": "4 C at 1.51 to 1.56 Å", "H1": "1 O at 0.97 Å, facing 1 O at 2.13 Å (O–H···O 115°)", "H2, H3, H4, H5, H6, H7, H9, H10, H11, H12, H13, H14, H15, H16 and H17": "1 C at 1.08 to 1.10 Å", "H8": "1 O at 0.98 Å, facing 1 O at 1.79 Å (O–H···O 167°)", "O1 and O2": "1 H at 0.97 to 0.98 Å and 1 C at 1.41 to 1.45 Å", "Cl": "1 C at 1.76 Å"}, "lowest_mixture_of_other_formulas": [{"formula": "CH4", "space_group": "I-43m", "share_of_atoms": 0.484, "formation_energy_eV_per_atom": -0.258, "structure_is_from": "the Materials Project"}, {"formula": "C", "share_of_atoms": 0.258}, {"formula": "(H3O)Cl·2H2O", "space_group": "Cc", "share_of_atoms": 0.177, "formation_energy_eV_per_atom": -1.036, "structure_is_from": "the Materials Project"}, {"formula": "(H3O)Cl", "space_group": "R3m", "share_of_atoms": 0.081, "formation_energy_eV_per_atom": -0.969, "structure_is_from": "the Materials Project"}], "energy_above_that_mixture_meV_per_atom": 142}, "structure": {"cell": {"a": 5.982, "b": 6.762, "c": 13.295, "alpha": 77.88, "beta": 80.29, "gamma": 85.09}, "sites": [["C", "2i", 0.1176, 0.3066, 0.2051], ["C", "2i", 0.0467, 0.2783, 0.8347], ["C", "2i", 0.1589, 0.18, 0.6239], ["C", "2i", 0.0966, 0.3944, 0.6428], ["C", "2i", 0.1264, 0.658, 0.1009], ["C", "2i", 0.2122, 0.4441, 0.1026], ["C", "2i", 0.1763, 0.4193, 0.7451], ["C", "2i", 0.1322, 0.6385, 0.7605], ["C", "2i", 0.4138, 0.1366, 0.61], ["C", "2i", 0.4334, 0.3656, 0.7353], ["C", "2i", 0.5018, 0.1582, 0.7084], ["H", "2i", 0.0589, 0.928, 0.4449], ["H", "2i", 0.1403, 0.1496, 0.1947], ["H", "2i", 0.0785, 0.0717, 0.6905], ["H", "2i", 0.0937, 0.1177, 0.8467], ["H", "2i", 0.0885, 0.5799, 0.3492], ["H", "2i", 0.2174, 0.3184, 0.2654], ["H", "2i", 0.1642, 0.3939, 0.0361], ["H", "2i", 0.0851, 0.6314, 0.5301], ["H", "2i", 0.2305, 0.6593, 0.8198], ["H", "2i", 0.199, 0.7387, 0.6878], ["H", "2i", 0.3977, 0.4346, 0.0905], ["H", "2i", 0.4533, 0.984, 0.5943], ["H", "2i", 0.4387, 0.0374, 0.7734], ["H", "2i", 0.313, 0.8634, 0.3017], ["H", "2i", 0.4922, 0.2447, 0.5426], ["H", "2i", 0.4833, 0.518, 0.3268], ["H", "2i", 0.4911, 0.375, 0.8078], ["O", "2i", 0.0714, 0.1546, 0.5327], ["O", "2i", 0.2011, 0.5324, 0.5558], ["Cl", "2i", 0.2735, 0.8371, 1.0025]], "relaxed_in": "r²SCAN+rVV10", "before_relaxation": {"source": "a measured one from the Crystallography Open Database", "space_group": "P-1", "cell": {"a": 5.978, "b": 7.212, "c": 13.006, "alpha": 77.36, "beta": 79.56, "gamma": 89.75}, "sites": [["C", "2i", 0.0267, 0.3322, 0.2183], ["C", "2i", 0.0319, 0.2655, 0.831], ["C", "2i", 0.1141, 0.1876, 0.6103], ["C", "2i", 0.1153, 0.3874, 0.6312], ["C", "2i", 0.1251, 0.6585, 0.1068], ["C", "2i", 0.1702, 0.4523, 0.1169], ["C", "2i", 0.1973, 0.3852, 0.7382], ["C", "2i", 0.209, 0.5876, 0.7566], ["C", "2i", 0.3505, 0.1084, 0.6017], ["C", "2i", 0.4355, 0.2997, 0.7323], ["C", "2i", 0.4448, 0.1053, 0.7032], ["H", "2i", 0.0025, 0.9439, 0.4876], ["H", "2i", 0.01, 0.2005, 0.2092], ["H", "2i", 0.0119, 0.1033, 0.6721], ["H", "2i", 0.0414, 0.1311, 0.845], ["H", "2i", 0.0441, 0.5678, 0.3621], ["H", "2i", 0.1057, 0.3278, 0.2794], ["H", "2i", 0.1351, 0.4113, 0.0535], ["H", "2i", 0.1797, 0.6105, 0.5167], ["H", "2i", 0.2892, 0.5868, 0.817], ["H", "2i", 0.2983, 0.6716, 0.6918], ["H", "2i", 0.3335, 0.432, 0.1186], ["H", "2i", 0.3443, 0.9777, 0.5898], ["H", "2i", 0.3558, 0.0105, 0.7633], ["H", "2i", 0.3955, 0.9343, 0.3073], ["H", "2i", 0.4531, 0.1878, 0.5394], ["H", "2i", 0.4541, 0.6114, 0.3218], ["H", "2i", 0.4826, 0.2873, 0.8025], ["O", "2i", 0.0254, 0.1882, 0.5147], ["O", "2i", 0.2542, 0.5154, 0.543], ["Cl", "2i", 0.3016, 0.8087, 0.9984]]}}, "measured": ["The calculation began from the structure of COD 4030217 (Lin et al., The Journal of organic chemistry, 2014, doi:10.1021/jo5023266)."], "notes_on_the_results": {"notes": ["The crystal's relaxation moved far from the starting structure.", "Its cell's b ends 6% shorter than in the measured structure from which it began. The calculation leaves out thermal and zero-point expansion.", "The strongest bonds, judged by their lengths, form separate C₁₁H₁₇O₂Cl groups, and the shortest contact between those is H–O at 1.79 Å. Between atoms other than H it is O–O at 2.68 Å.", "Started from a learned potential's guess instead, DFT ends with 56 of the 62 atoms over 0.15 Å from the places that are given, by up to 0.77 Å for H, in a cell that is strained by up to 13%. That is 91 meV higher for all 62 atoms together, though on another k-mesh.", "No moments survive from a start with parallel spins.", "The band gap is indirect, from a point near k = (0.18, 0.25, 0.48) to a point near k = (0.37, 0.39, 0.06). The least direct gap lies at a point near k = (0.28, 0.33, 0.69). Here k is in the reciprocal axes of the conventional cell."]}, "run_times": {"relaxation_and_ground_state": ["The learned potential PET-MAD, first guess at the structure, which DFT may not use (62 atoms): 48 s on 4 vCPUs (AMD EPYC).", "r²SCAN+rVV10 single point, 2 runs (62 atoms, spin-polarised): 12 s (18 k-points) and 14 s (24 k-points) on 16 vCPUs (AMD EPYC).", "r²SCAN+rVV10 relaxation, 6 runs (62 atoms): from 9 s (18 k-points, 2 steps) to 36 s (18 k-points, 17 steps) on 16 vCPUs (AMD EPYC), summing to 2.0 min.", "r²SCAN+rVV10 single point with band energies, 2 runs (62 atoms, 24 k-points): 11 s (bands at 60 k-points) and 22 s (bands at 88 k-points) on 16 vCPUs (AMD EPYC).", "Together these used 51 vCPU-minutes."]}}